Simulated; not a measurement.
{"formula": "C2H8N8O6", "space_group": "P-1", "property": "effective masses", "method": {"name": "r²SCAN+rVV10 without spin–orbit coupling or phonons, as the bare bands' conductivity masses, averaged over each edge's carriers at 300 K", "program": "The DFT code and BoltzTraP2 26.3.1", "known_error": "We have no test on crystals of molecules or on bands as narrow as its electrons', whose masses depend strongly on the functional, and whose real carriers often hop as small polarons."}, "notes": ["A carrier's mass is the harmonic mean over directions.", "The distance to the next band is the least at one k-point, among the states within 0.1 eV of the edge.", "A density-of-states mass gives the effective density of states at 300 K, and can lie under the conductivity mass where a band isn't parabolic.", "Values are capped at 50 mₑ. A heavier mass is only rough, and the interpolation's noise can make it far too light.", "Coordinates of k are in the reciprocal axes of the conventional cell."], "caution": "The crystal's structure or ground state is in some doubt; see the notes after the results.", "structure": {"cell": {"a": 3.881, "b": 7.33, "c": 14.834, "alpha": 95.66, "beta": 91.93, "gamma": 100.64}, "sites": [["C", "2i", 0.0374, 0.2184, 0.2598], ["C", "2i", 0.157, 0.307, 0.1831], ["H", "2i", 0.2353, 0.8276, 0.2229], ["H", "2i", 0.2987, 0.4227, 0.6201], ["H", "2i", 0.3421, 0.1371, 0.5283], ["H", "2i", 0.3327, 0.2751, 0.4407], ["H", "2i", 0.3422, 0.673, 0.4744], ["H", "2i", 0.3732, 0.7801, 0.043], ["H", "2i", 0.3581, 0.1134, 0.868], ["H", "2i", 0.5076, 0.6513, 0.123], ["O", "2i", 0.1421, 0.7996, 0.158], ["O", "2i", 0.1964, 0.3667, 0.0365], ["O", "2i", 0.1786, 0.3788, 0.5572], ["O", "2i", 0.1976, 0.9317, 0.5908], ["O", "2i", 0.2155, 0.8572, 0.9309], ["O", "2i", 0.4075, 0.8696, 0.3248], ["N", "2i", 0.0421, 0.2703, 0.0921], ["N", "2i", 0.2298, 0.9317, 0.7441], ["N", "2i", 0.2392, 0.3156, 0.3305], ["N", "2i", 0.3336, 0.995, 0.6683], ["N", "2i", 0.396, 0.2718, 0.5104], ["N", "2i", 0.4184, 0.4523, 0.2098], ["N", "2i", 0.4397, 0.7768, 0.1106], ["N", "2i", 0.4609, 0.4541, 0.2973]], "relaxed_in": "r²SCAN+rVV10", "starting_structure": "a measured one from the Crystallography Open Database"}, "values": {"electron_mass_mₑ": 21, "electron_masses_by_direction_mₑ": {"along b": 7.9, "at 24° from [10−1]": "over 50", "at 38° from the normal to the bc plane": "over 50"}, "electron_density_of_states_mass_mₑ": 15, "effective_density_of_conduction_states_at_300_K_per_cm3": 1.5e+21, "conduction_bottom_at": "Γ", "distance_to_the_next_conduction_band_eV": 0.04, "hole_mass_mₑ": 2.3, "hole_masses_by_direction_mₑ": {"at 14° from the normal to the bc plane": 1.1, "at 14° from b": 2.6, "normal to the ab plane": "over 50"}, "hole_density_of_states_mass_mₑ": 2.8, "effective_density_of_valence_states_at_300_K_per_cm3": 1.2e+20, "valence_top_at": "zone-boundary point k = (0.5, 0, −0.5)", "distance_to_the_next_valence_band_eV": 0.03}, "ground_state": {"method": "r²SCAN+rVV10", "program": "dft", "energy_above_hull_meV_per_atom": 555, "magnetic_order": "none"}, "notes_on_the_results": {"notes": ["Electrons, whose edge lies at Γ: 7.93 mₑ along b, 81 at 24° from [10−1] and 150 at 38° from the normal to the bc plane, with a harmonic mean of 20.7. Their density-of-states mass, with all bands and valleys, is 15.3 mₑ. At the edge's own wavevector, the next band lies 0.19 eV higher. Among the states within 0.1 eV of the edge, that vertical distance falls to about 0.04 eV.", "Holes, whose edge lies at the zone-boundary point k = (0.5, 0, −0.5): 1.12 mₑ at 14° from the normal to the bc plane, 2.60 at 14° from b and 320 normal to the ab plane, with a harmonic mean of 2.34. Their density-of-states mass, with all bands and valleys, is 2.85 mₑ. At the edge's own wavevector, the next band lies 0.06 eV lower. Among the states within 0.1 eV of the edge, that vertical distance falls to about 0.03 eV.", "The remaining notes are on the crystal's structure and ground state.", "In our tests on crystals of molecules, so narrow a gap in r²SCAN+rVV10 was typically 25 to 40% narrower than HSE06's, which may itself be too narrow."]}, "run_times": {"this_property": ["r²SCAN+rVV10 single point with band energies, 6 runs (48 atoms, 24 k-points): from 5 s (bands at 1 k-point) to 45 s (bands at 320 k-points) on 16 vCPUs, summing to 2.5 min.", "BoltzTraP2, band interpolation and Boltzmann transport (48 atoms, 4 bands, 441 irreducible k-points): 5 s on 4 vCPUs (Intel Xeon).", "Together these used 41 vCPU-minutes."]}}